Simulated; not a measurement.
{"formula": "Ca3YMg4", "space_group": "P4/mmm", "property": "magnetic ground state among collinear orders", "method": {"name": "r²SCAN", "program": "dft", "known_error": "On metals with no moment on V to Ni or in an f shell in our tests, it told rightly whether a magnet has a net moment or is an antiferromagnet in 4 of 7, gave moments to 7 of 18 that have no magnetic order, and made weak magnets' moments several times too large. Its competing phases and elements may have used any of our builds. Put on one zero, their energies agreed within 0.13 meV per atom in nine of ten, but about one magnetic run in fifty ended in another state."}, "notes": ["The moments are spins alone, and a site's is that within a sphere whose radius is about 0.4 of its atom's shortest bond."], "caution": "Some of these results are doubtful; see the notes after them.", "values": {"magnetic_order": "ferromagnetic", "kind_of_order_is_decided_in_this_method": false, "net_moment_μB_per_formula_unit": 0.38, "magnetisation_T": 0.018, "site_moments_μB": {"Y": 0.16}, "spin_polarisation_at_fermi_level_percent": -5, "list_of_orders": [{"order": "spins opposed in all of the Y–Y pairs at 15.69 Å", "energy_meV_per_magnetic_atom": -0.1}, {"order": "parallel spins", "energy_meV_per_magnetic_atom": 0}, {"order": "no moments", "energy_meV_per_magnetic_atom": 12.5}]}, "structure": {"cell": {"a": 3.917, "c": 15.825}, "sites": [["Ca", "1a", 0, 0, 0], ["Ca", "2g", 0, 0, 0.2561], ["Y", "1b", 0, 0, 0.5], ["Mg", "2h", 0.5, 0.5, 0.1267], ["Mg", "2h", 0.5, 0.5, 0.3846]], "relaxed_in": "r²SCAN", "starting_structure": "a calculated one from the Alexandria database"}, "ground_state": {"method": "r²SCAN", "program": "dft", "energy_above_hull_meV_per_atom": 16}, "notes_on_the_results": {"notes": ["By their coarse meshes of k-points, the list's energies can be several meV off.", "The polarisation is averaged over about 0.1 eV, and is negative since it favours the minority spin.", "The magnetic order is undecided, since the lowest states are too close to rank with confidence. One of them has opposed spins and no net moment, and the values are for another. DFT often gives a metal weak moments that the real one lacks, so this one's may not be real.", "This is the lowest state found from eight collinear starts. The list's distances and energies, per Y, are from rougher runs with fewer k-points, on the structure relaxed from parallel spins. With the two compared states relaxed and with the full k-points, the best other state lies within 0.1 meV per Y of it."]}}